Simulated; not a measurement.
{"formula": "Pd6PtZn2", "space_group": "P4_2/mnm", "property": "plasma frequency and Fermi velocity", "method": {"name": "r²SCAN", "program": "The DFT code and BoltzTraP2 26.3.1", "known_error": "In our tests on 28 metals, its plasma frequencies missed the measured ones by 13% in the median and were mostly too high, most of all in the magnets Fe and FeSn, at 1.7 and 2.6 times the measured."}, "notes": ["BoltzTraP2 interpolated the bands from 215 irreducible k-points. The sums over the Fermi surface are at 300 K, without spin–orbit coupling. The plasma frequency is Drude's, unscreened. All electrons are taken to have one mean free path λ, which isn't calculated. Correlations that make electrons heavier are left out.", "These are the figures of the magnetic order that is given, and can change much with that order."], "caution": "The crystal's structure or ground state is in some doubt; see the notes after the results.", "values": {"plasma_frequency_eV": 3.36, "rms_fermi_velocity_1e5_m_per_s": 2.64, "resistivity_times_mean_free_path_1e-16_ohm_m2": 14.8, "lowest_plasma_frequency_eV": 2.64, "highest_plasma_frequency_eV": 3.67, "resistivity_times_mean_free_path_along_best_axis_1e-16_ohm_m2": 13.1, "resistivity_times_mean_free_path_along_worst_axis_1e-16_ohm_m2": 19.8, "spin_polarisation_of_current_percent": 25}, "structure": {"cell": {"a": 8.169, "c": 3.943}, "sites": [["Pd", "4f", 0.3352, 0.3352, 0], ["Pd", "8i", 0.0017, 0.6684, 0], ["Pt", "2a", 0, 0, 0], ["Zn", "4g", 0.333, 0.667, 0]], "relaxed_in": "r²SCAN", "starting_structure": "a calculated one from the Alexandria database"}, "ground_state": {"method": "r²SCAN", "program": "dft", "energy_above_hull_meV_per_atom": 18, "magnetic_order": "ferromagnetic", "kind_of_order_is_decided_in_this_method": false}, "notes_on_the_results": {"notes": ["The plasma frequency is 3.67 eV in the ab plane and 2.64 along c, with a root mean square of 3.36.", "The resistivity times λ is 13.1 × 10⁻¹⁶ Ω m² in the ab plane and 19.8 along c, with a harmonic mean of 14.8.", "The mean plasma frequency is 2.66 eV for the majority spin and 2.05 eV for the minority spin, which add in squares. In these sums the two spins have 0.23 and 0.68 states per eV and atom, with root-mean-square velocities of 4.16 and 1.87 × 10⁵ m/s. With one relaxation time, the current's spin polarisation is 25%, in favour of the majority spin.", "The remaining notes are on the crystal's structure and ground state.", "The magnetic order is undecided, since the lowest states are too close to rank with confidence. DFT often gives a metal weak moments that the real one lacks, so this one's may not be real."]}, "run_times": {"this_property": ["r²SCAN single point with band energies, 7 runs (18 atoms, 350 k-points, spin-polarised): from 36 s to 87 s (both of those: bands at 160 k-points) on 16 vCPUs, summing to 7.7 min.", "BoltzTraP2, band interpolation and Boltzmann transport, 3 runs (18 atoms, 27 bands): from 18 s (42 irreducible k-points) to 24 s (215 irreducible k-points) on 4 vCPUs (AMD EPYC), summing to 62 s.", "Together these used 2.1 vCPU-hours."]}}